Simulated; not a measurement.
{"formula": "HgZnI2", "space_group": "Cmme", "property": "band gap", "method": {"name": "HSE06, without phonons or spin–orbit coupling, but for the values that name the coupling", "program": "dft", "known_error": "In our tests on 150 semiconductors to which it gave 1 to 4 eV, HSE06 missed the measured gap by 0.3 eV on average, and was up to about 1 eV too narrow in ionic ones."}, "notes": ["The change that spin–orbit coupling makes to the gap is from HSE06 made self-consistent with it.", "In our tests on 16 gaps under 4 eV, HSE06 with the coupling was 0.2 eV narrower than measured on average, and it can be 1 eV narrower in an ionic crystal.", "Coordinates of k are in the reciprocal axes of the conventional cell."], "structure": {"cell": {"a": 6.488, "b": 14.403, "c": 6.282}, "sites": [["Hg", "4g", 0, 0.25, 0.2758], ["Zn", "4a", 0.25, 0, 0], ["I", "8m", 0, 0.0993, 0.7637]], "relaxed_in": "r²SCAN+rVV10", "starting_structure": "a calculated one from the Alexandria database"}, "values": {"band_gap_eV": 2.57, "gap_type": "direct", "valence_top_at": "zone-boundary point k = (0, 1, 0)", "conduction_bottom_at": "zone-boundary point k = (0, 1, 0)", "least_direct_gap_eV": 2.57, "band_gap_with_spin_orbit_eV": 2.44, "least_direct_gap_with_spin_orbit_eV": 2.44}, "ground_state": {"method": "r²SCAN+rVV10", "program": "dft", "energy_above_hull_meV_per_atom": 101, "band_gap_eV": 2.1, "band_gap_with_spin_orbit_eV": 1.97, "magnetic_order": "none"}, "notes_on_the_results": {"notes": ["The remaining notes are on the crystal's structure and ground state.", "The crystal's strongest bonds, judged by their lengths, formed chains before its relaxation, and now form a three-dimensional network."]}, "run_times": {"this_property": ["HSE06 single point with band energies, 2 runs (8 atoms): 15 s (36 k-points, bands at 3 k-points) and 17 s (3×3×3 k-mesh, bands at 1 k-point) on 16 vCPUs (Intel Xeon).", "HSE06+SOC single point with band energies (8 atoms, 3×3×3 k-mesh, bands at 1 k-point): 65 s on 32 vCPUs (Intel Xeon).", "Together these used 43 vCPU-minutes."]}}